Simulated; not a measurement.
{"formula": "Ti5Si2Bi2", "space_group": "Cmce", "property": "relaxed structure and formation energy", "method": {"name": "r²SCAN", "program": "our DFT code", "known_error": "On compounds other than oxides and halides in our tests, it missed measured formation enthalpies by 0.06 eV per atom and volumes by 1.6% on average. Its competing phases and elements may have used any of our builds. Put on one zero, their energies agreed within 0.13 meV per atom in nine of ten, but about one magnetic run in fifty ended in another state."}, "notes": ["A learned potential took the relaxation's first steps, and DFT finished it. No distortion of lower symmetry was looked for, except any that an order of spins or orbitals brings, so the crystal may be unstable against one.", "The values with spin–orbit coupling rest on a further run, with no atom moved. All the others leave it out. In our tests on six compounds, our DFT code and VASP differed by 0.01 eV per atom on average in the coupling's effect on the formation energy.", "The hull is built from a list of measured and predicted phases of these elements, in the same method. Most of those were relaxed by a learned potential and then loosely by DFT, which in a few left the potential's cell as it was.", "In our tests the cohesive energies of 22 transition metals missed by 0.4 eV per atom on average, and a compound carries its elements' errors in proportion.", "Without spin–orbit coupling, which lowers free atoms of Tl, Pb, Bi and Po, the cohesive energy is too high.", "The states at the Fermi level are averaged over about 0.1 eV.", "A label such as Ti1 counts that element's sites, in the structure's order.", "The formation energy is relative to ω-Ti (lower in r²SCAN than its usual form), diamond Si and rhombohedral Bi.", "Our list of phases has no other structure of this formula, so none was compared."], "values": {"formation_energy_eV_per_atom": -0.55, "energy_above_hull_meV_per_atom": 38, "cohesive_energy_eV_per_atom": 4.7, "band_gap_eV": 0.0, "states_at_fermi_level_per_eV_per_atom": 0.75, "unenhanced_sommerfeld_coefficient_mJ_per_K2_per_mol_of_atoms": 1.77, "density_g_per_cm3": 7.21, "volume_Å3_per_atom": 18.27, "magnetic_order": "none", "formation_energy_with_spin_orbit_eV_per_atom": -0.534, "band_gap_with_spin_orbit_eV": 0.0, "states_at_fermi_level_with_spin_orbit_per_eV_per_atom": 0.74, "dimensions_of_bonding": 3, "is_polar": false, "nearest_neighbours_Å": {"Si–Si": 2.45, "Ti–Si": 2.56, "Ti–Bi": 2.87}, "neighbours": {"Ti1": "4 Si (2 at 2.72 and 2 at 2.73 Å), 2 Bi at 2.92 Å and 8 Ti (4 at 2.99 and 4 at 3.04 Å)", "Ti2": "3 Si (1 at 2.56, 1 at 2.58 and 1 at 2.59 Å), 3 Bi (1 at 2.87, 1 at 2.91 and 1 at 2.93 Å) and 4 Ti at 2.99 to 3.27 Å", "Si": "1 Si at 2.45 Å and 8 Ti at 2.56 to 2.73 Å", "Bi": "7 Ti at 2.87 to 2.93 Å"}, "shortest_distances_of_other_pairs_Å": {"Bi–Bi": 3.6, "Si–Bi": 3.99}, "lowest_mixture_of_other_formulas": [{"formula": "Ti4SiBi2", "space_group": "I4/mcm", "share_of_atoms": 0.556, "formation_energy_eV_per_atom": -0.508, "structure_is_by_analogy": true}, {"formula": "Ti5Si3", "space_group": "P6_3/mcm", "share_of_atoms": 0.381, "formation_energy_eV_per_atom": -0.802, "structure_is_from": "the Materials Project"}, {"formula": "Bi", "share_of_atoms": 0.064}], "energy_above_that_mixture_meV_per_atom": 38}, "structure": {"cell": {"a": 13.807, "b": 6.927, "c": 6.876}, "sites": [["Ti", "4a", 0, 0, 0], ["Ti", "16g", 0.1144, 0.1644, 0.3295], ["Si", "8f", 0, 0.1265, 0.6248], ["Bi", "8d", 0.2116, 0, 0]], "relaxed_in": "r²SCAN", "before_relaxation": {"source": "a calculated one from the Alexandria database", "space_group": "Cmce", "cell": {"a": 13.93, "b": 6.929, "c": 6.873}, "sites": [["Ti", "4a", 0, 0, 0], ["Ti", "16g", 0.1141, 0.1652, 0.3287], ["Si", "8f", 0, 0.1267, 0.6252], ["Bi", "8d", 0.2128, 0, 0]]}}, "notes_on_the_results": {"notes": ["No lower state came from starting with parallel or opposed spins. The first, coarse run had moments, which died in the relaxation."]}, "run_times": {"relaxation_and_ground_state": ["The learned potential PET-MAD, first guess at the structure, which DFT may not use (18 atoms): 11 s on 4 vCPUs (AMD EPYC).", "Our DFT code, r²SCAN single point, 2 runs (18 atoms): 23 s (96 k-points, light settings) and 47 s (36 k-points, spin-polarised) on 4 vCPUs (Intel Xeon).", "Our DFT code, r²SCAN single point, 9 runs (18 atoms): from 7 s to 32 s (both of those: 96 k-points, spin-polarised, light settings) on 16 vCPUs, summing to 2.2 min.", "Our DFT code, r²SCAN relaxation, 2 runs (18 atoms, 128 k-points, spin-polarised, 7 steps): 75 to 78 s each on 16 vCPUs (Intel Xeon).", "Our DFT code, r²SCAN single point with band energies (18 atoms, 128 k-points, bands at 127 k-points): 16 s on 16 vCPUs (AMD EPYC).", "Our DFT code, r²SCAN single point with density of states (18 atoms, 90 k-points, 720-point k-mesh for the density of states): 19 s on 16 vCPUs (Intel Xeon).", "Our DFT code, r²SCAN+SOC single point with density of states (18 atoms, 90 k-points, 720-point k-mesh for the density of states): 42 s on 16 vCPUs (AMD EPYC).", "Together these used 1.7 vCPU-hours."]}}